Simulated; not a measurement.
{"formula": "Sc2S3", "space_group": "P-3m1", "property": "lattice thermal conductivity", "of": {"temperature_K": 600}, "method": {"name": "the phonons' Boltzmann equation with three-phonon, four-phonon and isotope scattering, and wave-like tunnelling between branches, on forces from r²SCAN+rVV10", "program": "The DFT code, phono3py 4.13 and FourPhonon 1.3, with our own scripts for the force constants", "known_error": "In our test of r²SCAN+rVV10 near 300 K on 14 crystals of layers or chains, and none of molecules, it was typically a factor of 1.4 from the measured value, and mostly too high."}, "notes": ["The conductivity is a mean over directions, for the perfect lattice as it is at 0 K, whether or not that survives to this temperature.", "The force constants were fitted to the forces in 114 randomly displaced supercells, with Born charges found by perturbation theory with r²SCAN.", "Across weak bonds the value is the least sure: in three layered crystals, other random supercells moved it by 11 to 24%, and the ratio of the best direction to the worst by up to 37%.", "The strongest bonds set the cubic forces' share, which says little of a loosely held atom.", "The carriers' medians are weighted by the heat that each mode carries, and that of the free path needn't be the product of the other two. These medians follow whichever modes still carry the heat, so more scattering can raise them.", "The carriers' speed along a direction is only its part that way, and the figures that name no direction are of the mean.", "Branches are counted from the lowest at each wavevector.", "The phonons' mesh has 2,527 wavevectors, and a listed mode's share of the heat is that of all its equivalent wavevectors together. The modes nearest Γ also stand for the longer waves that the mesh misses, so their shares, and those of the lowest frequencies, depend on the mesh.", "Tunnelling between branches is in the conductivity, and is left out of the shares of the heat and of the medians.", "An element's sites are numbered in the order in which the structure lists them.", "Wavevectors q are in the reciprocal axes of the conventional cell.", "The remaining notes are on the crystal's structure and ground state.", "The gap in r²SCAN+rVV10 is typically 20 to 30% too narrow, by our tests."], "caution": "Some of these results are doubtful; see the notes after them.", "structure": {"cell": {"a": 3.719, "c": 8.992}, "sites": [["Sc", "2d", "1/3", "2/3", 0.1885], ["S", "1a", 0, 0, 0], ["S", "2d", "1/3", "2/3", 0.6762]], "relaxed_in": "r²SCAN+rVV10", "starting_structure": "a calculated one from the Open Quantum Materials Database"}, "values": {"conductivity_W_per_m_K": 3.3, "conductivity_by_axis_W_per_m_K": {"a": 4.5, "b": 4.5, "c": 0.95}, "isotopically_pure_conductivity_W_per_m_K": 3.4, "conductivity_in_100_nm_grains_W_per_m_K": 2.6, "conductivity_by_axis_within_one_100_nm_grain_W_per_m_K": {"a": 3.6, "b": 3.6, "c": 0.57}, "frequency_below_which_heat_is_carried_in_100_nm_grains_cm-1": {"50%": 81, "90%": 185}, "percent_of_heat_by_the_lowest_three_branches_in_100_nm_grains": 72, "lattice_thermal_diffusivity_mm2_per_s": 1.8, "isochoric_heat_capacity_MJ_per_m3_K": 1.87, "heat_carriers": {"median_free_path_nm": 16, "median_speed_km_per_s": 3.2, "median_lifetime_ps": 4.4, "percent_of_heat_capacity_that_carries_half_the_heat": 1.4}, "heat_carriers_along_the_best_direction": {"median_speed_km_per_s": 2.7, "median_lifetime_ps": 3.7, "percent_of_heat_capacity_that_carries_half_the_heat": 1.1}, "heat_carriers_along_the_worst_direction": {"median_speed_km_per_s": 2.7, "median_lifetime_ps": 33, "percent_of_heat_capacity_that_carries_half_the_heat": 0.04}, "frequency_below_which_heat_is_carried_cm-1": {"50%": 63, "90%": 164}, "percent_of_heat_by_frequency_cm-1": {"0 to 50": 40, "50 to 100": 29, "100 to 150": 19, "150 to 200": 6, "200 to 250": 1, "250 to 300": 1, "over 300": 4}, "percent_of_heat_by_branch": {"1": 27, "2": 25, "3": 25, "4": 8, "5": 3, "6": 5, "7 to 15": 7}, "modes_that_carry_the_most_heat": [{"branch": 3, "at": "q = (1/19, 0, 0)", "equivalent_wavevectors": 6, "frequency_cm-1": 36, "speed_km_per_s": 6.5, "lifetime_ps": 13, "percent_of_heat": 2.8}, {"branch": 2, "at": "q = (1/19, 0, 0)", "equivalent_wavevectors": 6, "frequency_cm-1": 21, "speed_km_per_s": 3.9, "lifetime_ps": 31, "percent_of_heat": 2.6}, {"branch": 3, "at": "q = (1/19, 0, 1/7)", "equivalent_wavevectors": 6, "frequency_cm-1": 37, "speed_km_per_s": 6.2, "lifetime_ps": 13, "percent_of_heat": 2.4}, {"branch": 2, "at": "q = (0, 1/19, 1/7)", "equivalent_wavevectors": 6, "frequency_cm-1": 23, "speed_km_per_s": 3.8, "lifetime_ps": 30, "percent_of_heat": 2.0}, {"branch": 1, "at": "q = (0, 1/19, 1/7)", "equivalent_wavevectors": 6, "frequency_cm-1": 21, "speed_km_per_s": 2.9, "lifetime_ps": 49, "percent_of_heat": 2.0}, {"branch": 3, "at": "q = (0, 0, 1/7)", "equivalent_wavevectors": 2, "frequency_cm-1": 19, "speed_km_per_s": 3.5, "lifetime_ps": 84, "percent_of_heat": 1.9}, {"branch": 1, "at": "q = (1/19, 0, 0)", "equivalent_wavevectors": 6, "frequency_cm-1": 10, "speed_km_per_s": 2.3, "lifetime_ps": 68, "percent_of_heat": 1.9}, {"branch": 3, "at": "q = (0, 1/19, 1/7)", "equivalent_wavevectors": 6, "frequency_cm-1": 36, "speed_km_per_s": 6.2, "lifetime_ps": 10, "percent_of_heat": 1.9}], "heat_capacity_weighted_anharmonic_linewidth_percent_of_frequency": 3.5, "cubic_forces_at_classical_thermal_displacements_percent_of_harmonic": 26, "four_phonon_percent_of_heat_carrying_phonons_scattering": 10, "tunnelling_percent_of_conductivity": 4}, "ground_state": {"method": "r²SCAN+rVV10", "program": "dft", "energy_above_hull_meV_per_atom": 80, "magnetic_order": "none"}, "notes_on_the_results": {"notes": ["The conductivity would be 13% higher without four-phonon scattering, and 5% lower in the relaxation-time approximation.", "Our own correction for the longest sound waves, which phono3py's mesh samples poorly, gives 9% of the conductivity.", "The grains' walls are taken to scatter every phonon. The conductivity in grains includes 0.14 W/(m K) of tunnelling, which was calculated again with the walls' scattering added to the modes' widths. The values by axis within one grain include tunnelling.", "Tunnelling isn't calculated again for the mean values without four-phonon scattering and with one isotope of each element, but is held at 0.14 W/(m K).", "By the fitted force constants, the lowest optical mode at Γ is 85 cm⁻¹, moving the atoms mostly perpendicular to c, with 61% of its kinetic energy on Sc and 39% on S (39% on S2); and the lowest mode of the waves that double the cell, at A, is 17 cm⁻¹, moving the atoms mostly perpendicular to c, with 51% of its kinetic energy on S (34% on S2 and 17% on S1) and 49% on Sc. Under 40 cm⁻¹ the fit can be off by tens of cm⁻¹, and can hide a weak instability. A mode can be low because its atoms are heavy, so these shares needn't show which atom is held most loosely.", "In its harmonic spectrum, by frozen waves, a mode at Γ or on the zone's boundary is too soft, beside the calculation's noise, to be sure of its frequency or that it's real.", "The remaining notes are on the crystal's structure and ground state.", "The crystal lies 80 meV per atom above another structure of this formula, one from the Materials Project in space group Fddd."]}, "run_times": {"this_property": ["Drawing of randomly displaced supercells: 1 s on 4 vCPUs (Intel Xeon).", "r²SCAN+rVV10 single point, 52 runs (30 atoms): from 4 s (12 k-points) to 23 s (36 k-points) on 16 vCPUs, summing to 9.3 min.", "r²SCAN+rVV10 single point, 66 runs: from 16 s (20 atoms, 15 k-points) to 36 s (25 atoms, 12 k-points) on 4 vCPUs (Intel Xeon), summing to 25 min.", "r²SCAN DFPT permittivity and Born charges with their ground state (5 atoms, 144 k-points, further k-points of its own for the field's response): 21 s on 4 vCPUs (Intel Xeon).", "phono3py and FourPhonon, phonon Boltzmann transport with three-phonon scattering and randomly sampled four-phonon processes, after a fit of force constants to given forces (5 atoms, 2,527 three-phonon q-points): 2.0 min on 16 vCPUs (AMD EPYC).", "Together these used 4.7 vCPU-hours."]}}